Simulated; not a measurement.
{"formula": "KMnScTe3", "space_group": "Cmcm", "property": "relaxed structure and formation energy", "method": {"name": "r²SCAN+rVV10", "program": "dft"}, "notes": ["A learned potential took the relaxation's first steps, and DFT finished it. No distortion of lower symmetry was looked for, except any that an order of spins or orbitals brings, so the crystal may be unstable against one.", "The values with spin–orbit coupling rest on a further run, with no atom moved and the spins started along c. All the others leave it out.", "The hull is built from a list of measured and predicted phases of these elements, in the same method. Most of those were relaxed by a learned potential and then loosely by DFT, which in a few left the potential's cell as it was.", "In our tests the cohesive energies of 22 transition metals missed by 0.4 eV per atom on average, and a compound carries its elements' errors in proportion.", "A label such as Te1 counts that element's sites, in the structure's order.", "Its gap is called direct or indirect in the zone of the magnetic cell, which is twice as large as the crystal's primitive cell and folds its bands.", "Without a U, the gap in r²SCAN+rVV10 of a compound with moments on an open d shell can be several times too narrow.", "With spin–orbit coupling a gap in r²SCAN+rVV10 is usually too narrow, so it needn't be nearer the real one than the gap without.", "r²SCAN+rVV10 can choose the wrong magnetic order, or give one to a crystal that really has none."], "caution": "Some of these results are doubtful; see the notes after them.", "structure": {"cell": {"a": 4.251, "b": 15.453, "c": 11.229}, "sites": [["K", "4c", 0, 0.2484, 0.25], ["Mn", "4c", 0, 0.5368, 0.25], ["Sc", "4a", 0, 0, 0], ["Te", "4c", 0, 0.9297, 0.25], ["Te", "8f", 0, 0.3716, 0.5495]], "relaxed_in": "r²SCAN+rVV10", "before_relaxation": {"source": "a calculated one from the Alexandria database", "space_group": "Cmcm", "cell": {"a": 4.286, "b": 15.946, "c": 11.283}, "sites": [["K", "4c", 0, 0.2472, 0.25], ["Mn", "4c", 0, 0.5354, 0.25], ["Sc", "4a", 0, 0, 0], ["Te", "4c", 0, 0.9306, 0.25], ["Te", "8f", 0, 0.3755, 0.5506]]}}, "values": {"formation_energy_eV_per_atom": -1.181, "energy_above_hull_meV_per_atom": 0, "cohesive_energy_eV_per_atom": 3.87, "band_gap_eV": 1.32, "gap_is_direct": false, "least_direct_gap_eV": 1.34, "density_g_per_cm3": 4.7, "volume_Å3_per_atom": 30.73, "magnetic_order": "antiferromagnetic", "kind_of_order_is_decided_in_this_method": true, "net_moment_μB_per_formula_unit": 0.0, "formation_energy_with_spin_orbit_eV_per_atom": -1.173, "band_gap_with_spin_orbit_eV": 1.16, "dimensions_of_bonding": 3, "is_polar": false, "nearest_neighbours_Å": {"Mn–Te": 2.66, "Sc–Te": 2.96, "K–Te": 3.52}, "neighbours": {"K": "8 Te (2 at 3.52, 4 at 3.61 and 2 at 3.86 Å)", "Mn": "4 Te (2 at 2.66 and 2 at 2.69 Å) [MnTe₄ tetrahedron, angles 104 to 116°]", "Sc": "6 Te (4 at 2.96 and 2 at 3.01 Å) [ScTe₆ octahedron, angles 86 to 94°]", "Te1": "2 Mn at 2.69 Å (104° apart), 2 Sc at 3.01 Å and 2 K at 3.52 Å", "Te2": "1 Mn at 2.66 Å, 2 Sc at 2.96 Å and 3 K (2 at 3.61 and 1 at 3.86 Å)"}, "shortest_distances_of_other_pairs_Å": {"Mn–Sc": 3.57, "K–Mn": 3.9}, "lowest_mixture_of_other_formulas": [{"formula": "KScTe2", "space_group": "R-3m", "share_of_atoms": 0.667, "formation_energy_eV_per_atom": -1.485, "structure_is_by_analogy": true}, {"formula": "MnTe", "space_group": "P4/nmm", "share_of_atoms": 0.333, "formation_energy_eV_per_atom": -0.568, "structure_is_from": "our own calculations"}], "energy_above_that_mixture_meV_per_atom": -2}, "notes_on_the_results": {"notes": ["Through its 4 Te, Mn shares edges with 4 Sc, and corners with 2 Mn (Mn–Te–Mn 104°). Through its 6 Te, Sc shares edges with 4 Mn and 2 Sc, and corners with 2 Sc (Sc–Te–Sc 138°). That count leaves out K.", "The formation energy is relative to bcc K, antiferromagnetic δ-Mn (lower in r²SCAN+rVV10 than its usual form), hcp Sc (ferromagnetic in r²SCAN+rVV10, unlike the real metal; the moments lower that metal by about 40 meV per Sc atom) and trigonal Te.", "The MnTe in the mixture lies 12 meV per atom below its usual form, which is in space group P6_3/mmc (COD 1537607).", "No other structure of this formula was found to lie lower.", "Its band edges weren't searched for again with spin–orbit coupling, so its gap with that may be too wide."], "on_the_method": {"known_error": "On compounds with a large volume per atom in our tests, it missed measured formation enthalpies by 0.06 eV per atom and volumes by 1.7% on average. Its competing phases and elements may have used any of our builds. Put on one zero, their energies agreed within 0.13 meV per atom in nine of ten, but about one magnetic run in fifty ended in another state."}}, "run_times": {"relaxation_and_ground_state": ["The learned potential PET-OMat, first guess at the structure, which DFT may not use (12 atoms): 16 s on 4 vCPUs (AMD EPYC).", "r²SCAN+rVV10 single point (12 atoms, 24 k-points, spin-polarised): 23 s on 4 vCPUs (Intel Xeon).", "r²SCAN+rVV10 single point, 14 runs (spin-polarised): from 9 s (12 atoms, 81 k-points, light settings) to 45 s (24 atoms, 40 k-points, light settings) on 16 vCPUs, summing to 5.1 min.", "r²SCAN+rVV10 relaxation, 2 runs (spin-polarised): 17 s (12 atoms, 81 k-points, 6 steps) and 25 s (24 atoms, 12 k-points, 5 steps) on 16 vCPUs (Intel Xeon).", "r²SCAN+rVV10 single point with band energies, 3 runs (24 atoms, spin-polarised): from 27 s (8 k-points, bands at 13 k-points) to 76 s (60 k-points, bands at 20 k-points) on 16 vCPUs, summing to 2.6 min.", "r²SCAN+rVV10+SOC single point with band energies (24 atoms, 8 k-points, bands at 13 k-points): 79 s on 16 vCPUs (Intel Xeon).", "Together these used 2.6 vCPU-hours."]}}